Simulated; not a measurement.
{"formula": "C8H15NO2", "space_group": "P-1", "property": "spin–orbit splittings at the band edges", "method": {"name": "r²SCAN with spin–orbit coupling", "program": "dft", "known_error": "In our tests on 11 semiconductors with no atom heavier than tellurium, r²SCAN's split-off energies were typically 5% under the measured ones (in Carrier and Wei, arXiv:cond-mat/0403409), while its gaps are usually too narrow, and its spin splittings have had only one test against measurement (Sakano et al., arXiv:1205.3005)."}, "notes": ["The bands, and so the gap, were made self-consistent with spin–orbit coupling, with no atom moved.", "The crystal has an inversion, which with time reversal keeps every level twofold, so no band's spins are split.", "Coordinates of k are in the reciprocal axes of the conventional cell.", "The remaining notes are on the crystal's structure and ground state.", "In a crystal of molecules, the gap in r²SCAN+rVV10 was typically 35 to 45% narrower than by G₀W₀ in our tests."], "structure": {"cell": {"a": 5.037, "b": 6.209, "c": 13.033, "alpha": 99.02, "beta": 97.12, "gamma": 107.38}, "sites": [["C", "2i", 0.0802, 0.2591, 0.4243], ["C", "2i", 0.1358, 0.7399, 0.8124], ["C", "2i", 0.1731, 0.3378, 0.2431], ["C", "2i", 0.1945, 0.1516, 0.8885], ["C", "2i", 0.2103, 0.4363, 0.3606], ["C", "2i", 0.2389, 0.8604, 0.6096], ["C", "2i", 0.3277, 0.0549, 0.7076], ["C", "2i", 0.3085, 0.9924, 0.817], ["H", "2i", 0.0069, 0.7519, 0.9604], ["H", "2i", 0.0824, 0.5114, 0.9108], ["H", "2i", 0.1258, 0.3445, 0.5076], ["H", "2i", 0.1168, 0.5753, 0.3697], ["H", "2i", 0.2004, 0.1676, 0.6965], ["H", "2i", 0.1848, 0.127, 0.4192], ["H", "2i", 0.242, 0.6304, 0.7723], ["H", "2i", 0.2547, 0.1927, 0.2307], ["H", "2i", 0.2968, 0.4708, 0.2058], ["H", "2i", 0.3188, 0.9374, 0.5448], ["H", "2i", 0.344, 0.7319, 0.6191], ["H", "2i", 0.3516, 0.7584, 0.9642], ["H", "2i", 0.4359, 0.5184, 0.3933], ["H", "2i", 0.5481, 0.1568, 0.711], ["H", "2i", 0.522, 0.016, 0.8575], ["O", "2i", 0.0136, 0.2305, 0.8482], ["O", "2i", 0.2853, 0.1893, 0.9872], ["N", "2i", 0.1462, 0.6909, 0.9212]], "relaxed_in": "r²SCAN+rVV10", "starting_structure": "a measured one from the Crystallography Open Database"}, "values": {"r²SCAN_gap_without_the_coupling_eV": 5.49, "r²SCAN_gap_with_the_coupling_eV": 5.49, "valence_top_at": "near k = (0, 0.08, 0.25)", "conduction_bottom_at": "near k = (0.35, −0.12, 0.08)", "valence_spin_splitting_meV": 0, "valence_spin_splitting_coefficient_α_eV_Å": 0, "conduction_spin_splitting_meV": 0, "conduction_spin_splitting_coefficient_α_eV_Å": 0}, "ground_state": {"method": "r²SCAN+rVV10", "program": "dft", "energy_above_hull_meV_per_atom": 76, "magnetic_order": "none"}, "notes_on_the_results": {"notes": ["Without the coupling, neither edge is a threefold level that lies clear of the other bands, so no split-off energy is given.", "The remaining notes are on the crystal's structure and ground state.", "Its volume ends 7% smaller than in the measured structure from which it began. The calculation leaves out thermal and zero-point expansion."]}, "run_times": {"this_property": ["r²SCAN single point, 2 runs (52 atoms): 8 s (30 k-points) and 21 s (120 k-points) on 16 vCPUs.", "r²SCAN single point with band energies, 3 runs (52 atoms, 30 k-points): from 8 s (bands at 15 k-points) to 32 s (bands at 107 k-points) on 16 vCPUs (Intel Xeon), summing to 53 s.", "r²SCAN+SOC single point with band energies (52 atoms, 30 k-points, with a search for the band edges over many further k-points): 42 s on 16 vCPUs (Intel Xeon).", "Together these used 33 vCPU-minutes."]}}